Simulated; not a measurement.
{"property": "capture of carriers at a defect's level", "host": "α-quartz SiO₂", "formula": "SiO2", "space_group": "P3_221", "defect": "As on a site of Si next to an interstitial O", "symbol": "As_Si–O_i", "level": "(-1/-2)", "series": ["Capture at the levels of As_Si–O_i in α-quartz SiO₂", "Capture at the (-1/-2) level of As_Si in α-quartz SiO₂, alone and with a neighbouring defect", "Capture at the (-1/-2) level of O_i in α-quartz SiO₂, alone and with a neighbouring defect"], "method": "Every value is calculated by DFT, and not measured, in our plane-wave PAW DFT code. Each is under its method's name: the screened hybrid HSE06; DD-r²SCAN, which is r²SCAN with a share of 1/ε∞ = 0.417 of unscreened exact exchange; the middle-range hybrid HISS; or plain r²SCAN, whose gap is too narrow. The cell has 144 sites, on r²SCAN's lattice, with one mean-value k-point and smooth cutoffs centred on 510 eV (HSE06 and HISS) and 540 eV (DD-r²SCAN and r²SCAN). Each charge's start came from a search of many sites, shapes and spins in r²SCAN and HSE06, on an earlier build. HSE06 relaxed those starts. To find two states that a downhill path joins, one charge's structure is then given the other charge and relaxed. Each method relaxed both states at those spins, and followed each along the line through the minima, with closed shells kept unpolarised. Lower electronic states were searched for at both minima's structures, and not at the other points. The points take a looser SCF tolerance than the default, which moved a test's energy by under 0.2 meV. Where the carrier leaves its orbital on the defect, the difference of the two curves is extended as a straight line. Levels have Kumagai and Oba's correction (Phys. Rev. B 89, 195205), and count from that method's own band edges. The ions beyond the cell are added, as a second vibration that a point charge displaces, to the relaxation energies, Huang–Rhys factors, light, barriers and cross-sections. Cross-sections follow Alkauskas, Yan and Van de Walle (Phys. Rev. B 90, 075202), on each method's anharmonic curves. All take HSE06's electron–phonon coupling with the bands within 26 meV of the edge, uncorrected for the cell's charge, and a point charge's Sommerfeld factor at HSE06's harmonic mean mass. That analysis is by our own code. There is no spin–orbit coupling, dispersion term, vibrational entropy or narrowing of the gap by vibrations.", "lab_check": {"result": "This kind missed most of the marks that were set before it was compared with measurements. Only its levels passed. The figures are HSE06's, mostly for Si, Ge and GaN, and no gate oxide or silicon nitride was checked.", "levels": "Passed in HSE06 and DD-r²SCAN, and missed in the other two. 55 of 57 were found, and missed by 0.13 eV on average (10% of the gap), and by up to 0.67. DD-r²SCAN's missed by 0.13, HISS's by 0.18 and r²SCAN's by 0.28. Differences within a host missed by 0.14 eV, which is 90% of their mean size, though those over 0.2 eV had the right sign in 93% of pairs. The only three in oxides (Ga₂O₃ and ZnO) were all about 0.4 eV too shallow (34 to 71% of their depth). HSE06's gaps of GaN and AlN are 8% too narrow, and the other hybrids' 5 to 16% too wide. Oxides' gaps may be further off.", "relaxation_energies": "Missed. 20 were too large by 0.17 eV on average (53% of the measured mean), as an offset and not a factor, and the other hybrids' were larger still. In GaN about 0.07 eV of that comes from how the measured ones are defined. Changes within a host were good to 28%, and those over 0.1 eV had the right sign in 96% of pairs. Ten phonon energies were 37% too low, largely as they leave out the ions beyond the cell.", "light": "Missed. All 16 energies were too low, by 0.45 eV on average (17%; DD-r²SCAN's missed by 12% and HISS's by 11%) and by up to 1.3 in ZnO, though changes over 0.2 eV within a host all had the right sign. Ten widths in GaN were within 11% on average, but their order was unreliable.", "cross_sections": "Missed badly. 30 of 44 got a value. The 16 that release under three times their relaxation energy were off by a median factor of 10, and by up to 10⁵. The other 14 were off by a median factor of about 6,000, and by up to 10¹⁰ or more, nearly all too low, as were all 7 at attractive centres.", "barriers": "Missed. The cross-sections' own had a value for only 11, which missed by 0.02 eV on average, or as much as their size. Of the 16 classical barriers on the curves, 8 were under 0.1 eV, and the rest were 0.12 to 2.3 eV. So a high barrier or a small cross-section here doesn't show that the real capture is slow."}, "known_error": "A random sample, of 69 levels of 25 defects, was repeated in HSE06 in a cell about twice as large, at one k-point. In gaps over 2 eV the levels moved by 0.3% of the gap on average, the relaxation energies by 1.5% of their mean and the barriers by 5% of theirs. In narrower gaps those were 1.3%, 7% and 27%, the last mostly in a few cases. Cross-sections typically moved under twofold, but at worst by over 10⁵ (in Ge). By the later, fuller set of those repeats, about one in nine distances between the minima, and one in seven Huang–Rhys factors, moved by 10% or more. Searching 26 crossings in all coordinates changed their barriers by about 20% of their mean, and lowered 5 by over 0.1 eV. In a small cell, VASP's HSE06 repeated 172 sums of the two relaxation energies to 0.3% of their mean in the wider gaps, and to 0.5% in the narrower. In one more it ended in another electronic state, and was 55% higher. A barrier that rests on an extended curve is rough. Searching 61 defects again, with three times the random moves, found a lower state at 7 of their 183 stable charges (4%).", "definitions": "Q is the mass-weighted distance along the straight line from the higher charge's minimum (x = 0) to the lower's (x = 1). A charge's relaxation energy is its energy at the other's structure above its own minimum. Its phonon energy is from the cell's curvature along Q about that minimum, and its Huang–Rhys factor counts the phonons in its relaxation. A barrier on the curves is the least classical energy at which the two states meet, with the carrier at its band's edge. Tunnelling or a crossing off the line can make a real activation energy far lower, and a repulsive centre's field adds to it. Marcus's is (released − λ)²/4λ, for the mean relaxation energy λ, where the two are within twofold. A capture is inverted if it releases more than the final charge's relaxation energy. Light's energies are vertical ones, between the level and that band's edge. They're given where they lie in the gap and both charges keep the carrier on the defect, and don't show that it glows. A width is at half height, for a Gaussian. It takes one vibration along the line for all those in the cell, and so is narrower than they would give wherever soft and stiff ones both take part. A cross-section is for direct capture by many phonons alone, into one final structure, and is the coefficient over √(3kT/m), with the density-of-states mass. It leaves out capture through excited or hydrogen-like states, other vibrations, Auger capture and light, so a real one can be far larger. The carrier is taken to be in its band, though many oxides trap holes by themselves. A host's atom between the sites, with an empty site beside it, has sometimes just swung aside by about 1 Å, with its bonds whole. A small v is a vacancy.", "notes_with_values_in_HSE06_unless_they_name_another_method": ["Some of these results are doubtful; see the notes after them."], "band_gap_eV": {"HSE06": 7.82, "DD-r²SCAN": 10.58, "HISS": 8.97, "r²SCAN": 6.61}, "level_above_valence_band_eV": {"HSE06": 7.13, "DD-r²SCAN": 9.11, "HISS": 8.08, "r²SCAN": 6.05}, "distance_between_the_minima_u½Å": {"HSE06": 9.27, "DD-r²SCAN": 9.18, "HISS": 9.34, "r²SCAN": 9.45}, "longest_move_of_an_atom_Å": {"HSE06": 0.77, "DD-r²SCAN": 0.7, "HISS": 0.73, "r²SCAN": 0.79}, "part_of_each_relaxation_energy_from_ions_beyond_the_cell_eV": 0.33, "states": [{"charge": -1, "net_spin_μB": 0, "structure_in_HSE06": "One O lies between the sites, with 1 Si at 1.70 Å and 1 As at 1.77 Å. One As lies 0.34 Å from a 4-fold site of Si, with 5 O at 1.72 to 1.79 Å. Those two atoms are 1.77 Å apart.", "relaxation_energy_eV": {"HSE06": 2.26, "DD-r²SCAN": 2.55, "HISS": 2.49, "r²SCAN": 2.08}, "phonon_energy_meV": {"HSE06": 22, "DD-r²SCAN": 22, "HISS": 22, "r²SCAN": 21}, "Huang_Rhys_factor": {"HSE06": 92.0, "DD-r²SCAN": 100.0, "HISS": 100.0, "r²SCAN": 86.0}}, {"charge": -2, "net_spin_μB": 1, "structure_in_HSE06": "One O lies between the sites, with 1 Si at 1.74 Å and 1 As at 1.78 Å. One As lies 0.40 Å from a 4-fold site of Si, with 5 O at 1.78 to 1.98 Å. One O lies between the sites, with 1 Si at 1.69 Å and 1 As at 1.83 Å. A 2-fold site of O is empty, 1.40 Å from the O, 1.28 Å from the As and 1.02 Å from the O.", "relaxation_is_a_rough_one_from_an_extended_curve_in": "HSE06, DD-r²SCAN, HISS and r²SCAN", "relaxation_energy_eV": {"HSE06": 3.09, "DD-r²SCAN": 3.5, "HISS": 3.56, "r²SCAN": 2.84}, "phonon_energy_meV": {"HSE06": 25, "DD-r²SCAN": 25, "HISS": 25, "r²SCAN": 24}, "Huang_Rhys_factor": {"HSE06": 110.0, "DD-r²SCAN": 130.0, "HISS": 130.0, "r²SCAN": 110.0}}], "electron_capture": {"reaction": "As_Si–O_i(-1) + e⁻ → As_Si–O_i(-2)", "centre": "repulsive", "energy_released_eV": {"HSE06": 0.69, "DD-r²SCAN": 1.47, "HISS": 0.9, "r²SCAN": 0.56}, "Marcus's_barrier_eV": {"HSE06": 0.37, "DD-r²SCAN": 0.2, "HISS": 0.37, "r²SCAN": 0.37}, "absorbed_light_that_frees_the_carrier_eV": {"HSE06": 2.95, "DD-r²SCAN": 4.03, "HISS": 3.39, "r²SCAN": 2.64}, "doubts_on_the_cross_section": "A point charge overstates the repulsion of so heavy or weakly screened a carrier.", "direct_multiphonon_cross_section_at_300_K_cm²": {"HSE06": "under 1e-24", "DD-r²SCAN": "under 1e-24", "HISS": "under 1e-24", "r²SCAN": "under 1e-24"}, "in_HSE06": {"coupling_eV_per_u½Å": 0.039, "coupling_taken_at": "As_Si–O_i(-2)", "Sommerfeld_factor_at_300_K": 3.5e-05}}, "hole_capture": {"reaction": "As_Si–O_i(-2) + h⁺ → As_Si–O_i(-1)", "centre": "attractive", "energy_released_eV": {"HSE06": 7.13, "DD-r²SCAN": 9.11, "HISS": 8.08, "r²SCAN": 6.05}, "barrier_on_the_curves_eV": {"HSE06": "over 2.5", "DD-r²SCAN": "over 2.5", "HISS": "over 2.5", "r²SCAN": "over 2.5"}, "Marcus's_barrier_eV": {"HSE06": 1.86, "DD-r²SCAN": "over 2.5", "HISS": 2.11, "r²SCAN": 1.31}, "emitted_light_eV": {"HSE06": 4.87, "DD-r²SCAN": 6.56, "HISS": 5.59, "r²SCAN": 3.97}, "its_width_at_0_K_eV": {"HSE06": 0.56, "DD-r²SCAN": 0.59, "HISS": 0.58, "r²SCAN": 0.55}, "doubts_on_the_cross_section": "In HSE06 the capture releases over three times its relaxation energy, where one vibration gives far too little, and other routes usually take over. An attractive centre often captures much faster through its hydrogen-like states.", "direct_multiphonon_cross_section_at_300_K_cm²": {"HSE06": "under 1e-24", "DD-r²SCAN": "under 1e-24", "HISS": "under 1e-24", "r²SCAN": "under 1e-24"}, "in_HSE06": {"coupling_eV_per_u½Å": 0.015, "coupling_taken_at": "As_Si–O_i(-2)", "Sommerfeld_factor_at_300_K": 130.0}}, "agreement_between_methods": {"the_level_lies": {"in the gap's upper half": "HSE06, DD-r²SCAN, HISS and r²SCAN"}, "the_lower_barrier_on_the_curves_is": {"the electron's": "HSE06, DD-r²SCAN, HISS and r²SCAN"}, "the_electron's_capture_is": {"not inverted": "HSE06, DD-r²SCAN, HISS and r²SCAN"}, "the_hole's_capture_is": {"inverted": "HSE06, DD-r²SCAN, HISS and r²SCAN"}, "range_of_λ_among_the_hybrids_as_percent_of_its_mean": 12}, "atoms_in_HSE06": {"orbital_that_takes_the_carrier": "By Löwdin's projections at x = 0.43 and one k-point, which can make like atoms differ, it has 42% on As1 (mostly s), 12% on O3 (mostly p), 12% on O2 (mostly p), 10% on O5 (mostly p) and 5% on O1 (mostly p), and 3% on the half of the atoms that is furthest from the defect.", "columns": "atom | place at x = 0, in Å from the defect's middle | move to x = 1, in Å | moments at x = 0 and 1, in μB | Bader charges likewise", "nearest_atoms": ["O1 | 0.46 -0.76 -0.04 | 0.56 0.52 0.08 | 0.00 0.11 | -1.44 -1.41", "As1 | -0.46 0.76 0.04 | 0.16 0.20 0.03 | 0.00 0.38 | 3.01 2.37", "Si1 | 0.80 -1.03 1.59 | -0.10 0.06 0.00 | 0.00 0.01 | 3.33 3.33", "O2 | 0.03 0.66 1.69 | -0.47 -0.37 0.08 | 0.00 0.10 | -1.34 -1.44", "O3 | 0.48 1.55 -1.18 | -0.39 0.03 -0.53 | 0.00 0.14 | -1.47 -1.49", "O4 | -1.77 0.04 -0.85 | 0.20 -0.15 0.21 | 0.00 0.00 | -1.46 -1.50", "O5 | -1.50 2.18 0.37 | -0.24 0.10 0.04 | 0.00 0.15 | -1.48 -1.48", "O6 | 1.31 -2.58 1.18 | -0.62 0.11 -0.35 | 0.00 0.01 | -1.66 -1.66", "O7 | -0.21 -1.58 2.79 | 0.16 -0.11 0.20 | 0.00 0.01 | -1.67 -1.65"]}, "curves_in_HSE06": {"columns": "x | Q in u½Å | the cell's energy in eV above its own minimum, of As_Si–O_i(-1) | of As_Si–O_i(-2). Brackets mark a point that the curve leaves out, as one charge's electrons are changing their state there or before it, and a dash one that wasn't obtained.", "points": ["-0.59 | -5.48 | 2.616 | (4.088)", "-0.45 | -4.19 | 1.422 | (3.064)", "-0.31 | -2.91 | 0.628 | (2.371)", "-0.19 | -1.78 | 0.214 | (2.003)", "0.00 | 0.00 | 0.000 | (1.784)", "0.14 | 1.33 | 0.084 | (1.756)", "0.29 | 2.65 | 0.283 | (1.621)", "0.43 | 3.97 | 0.532 | 1.281", "0.57 | 5.30 | 0.796 | 0.846", "0.71 | 6.62 | 1.084 | 0.430", "0.86 | 7.95 | 1.440 | 0.121", "1.00 | 9.27 | 1.931 | 0.000", "1.16 | 10.75 | 2.722 | 0.176", "1.29 | 11.95 | 3.615 | 0.617", "1.43 | 13.24 | 4.838 | 1.410", "1.57 | 14.57 | 6.425 | 2.604"]}, "host_crystal": {"primitive_cell_Å": ["4.9192 0.0000 0.0000", "-2.4596 4.2602 0.0000", "0.0000 0.0000 5.4160"], "supercell_matrix": [[-2, 1, 0], [-2, -3, 0], [2, 1, 2]], "nearest_image_Å": 13, "means_over_directions_in_r²SCAN": {"optical_permittivity": 2.4, "static_permittivity": 4.5, "mean_longitudinal_optical_phonon_meV": 124}, "masses_of_one_band_and_valley_in_HSE06": {"electron": {"density_of_states": 0.49, "harmonic_mean": 0.49}, "hole": {"density_of_states": 4.2, "harmonic_mean": 3.0}}}, "notes_on_the_results": {"notes_with_values_in_HSE06_unless_they_name_another_method": ["As_Si–O_i(-2) is never the lowest charge (a negative U), by at least 0.45 eV: -1 and -3 are equal at 6.68 eV from the valence band's edge.", "In HSE06 and HISS the curves leave out one or more points at or between the minima, from where the energy or slope breaks from their trend, so barriers beyond that are less sure.", "In HSE06, DD-r²SCAN, HISS and r²SCAN an atom moves by over 0.6 Å, so one straight vibration describes the change only roughly.", "A level that involves a strongly relaxed state can depend on the cell. "]}, "run_times": ["HSE06 relaxation and search for lower electronic states in our DFT code, 3 runs (145 atoms): 17 to 29 s each on one H100.", "HSE06 in our DFT code: both charges' relaxations, the points of both curves, and the searches for lower electronic states (145 atoms): 138 s on one H100.", "HSE06 relaxation of the perfect supercell, and band edges in the primitive cell, in our DFT code (144 atoms): 15 s on one H200.", "HSE06 electron–phonon couplings with the band edges in our DFT code (145 atoms): 78 s on one H100.", "DD-r²SCAN in our DFT code: both charges' relaxations, the points of both curves, and the searches for lower electronic states (145 atoms): 240 s on one H100.", "DD-r²SCAN relaxation of the perfect supercell, and band edges in the primitive cell, in our DFT code (144 atoms): 14 s on one H200.", "HISS in our DFT code: both charges' relaxations, the points of both curves, and the searches for lower electronic states (145 atoms): 227 s on one H100.", "HISS relaxation of the perfect supercell, and band edges in the primitive cell, in our DFT code (144 atoms): 24 s on one H200.", "r²SCAN in our DFT code: both charges' relaxations, the points of both curves, and the searches for lower electronic states (145 atoms): 669 s on 32 vCPUs (AMD EPYC 9755).", "r²SCAN relaxation of the perfect supercell, and band edges in the primitive cell, in our DFT code (144 atoms): 10 s on 32 vCPUs (AMD EPYC)."]}